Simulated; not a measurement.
{"formula": "EuAlSn", "space_group": "P6_3/mmc", "property": "Mössbauer parameters", "of": {"nucleus": "151Eu"}, "method": {"name": "r²SCAN", "program": "dft", "known_error": "In our tests its isomer shifts missed 26 measured ones by 1.3 mm/s on average, of a range of 14."}, "notes": ["The parameters are for atoms at rest. Velocities are for the γ ray of 21.54 keV. The coupling is eQVzz, for the ground level's tabulated quadrupole moment Q of +903 mb (Stone, IAEA, INDC(NDS)-0833, 2021). A site's number counts its element's sites in the structure's order.", "The isomer shift is against EuF₃, from the density at the nucleus by a straight line that is fitted to the measured shifts of 26 sites. It spreads the shifts of Eu(II) about half as widely again as they are measured. For Eu(III) it has held only in oxides and a fluoride. Beside Cl and Br, r²SCAN left that ion partly divalent, and its shift 4 mm/s too low. We haven't compared this nucleus's calculated couplings with measured ones.", "Spin–orbit coupling is left out, which can move the gradients at and beside Eu and Sn. In our tests it moved some heavy elements' by next to nothing, and Bi's in Bi₂Se₃ by over half.", "The gradients are those of the magnetic state, whose order, uneven filling of the orbitals or slight distortion can give a site a gradient or an asymmetry that the structure's symmetry forbids.", "In a metal, Eu that is really trivalent or of intermediate valence can come out too nearly divalent, with a shift that is several mm/s too low.", "The remaining notes are on the crystal's structure and ground state.", "r²SCAN puts Eu's filled 4f levels too high, which narrows the gap of a compound of divalent Eu or closes it, and its volume can be 5% too small.", "r²SCAN can choose the wrong magnetic order in a metal."], "caution": "The crystal's structure or ground state is in some doubt; see the notes after the results.", "values": {"sites": {"Eu1": {"isomer_shift_mm_per_s": -11.4, "quadrupole_coupling_mm_per_s": 3.11, "Vzz_1e21_V_per_m2": 2.47, "asymmetry": 0, "Vzz_axis": "along c"}, "Eu2": {"isomer_shift_mm_per_s": -9.1, "quadrupole_coupling_mm_per_s": 4.74, "Vzz_1e21_V_per_m2": 3.77, "asymmetry": 0, "Vzz_axis": "along c"}}, "mean_isomer_shift_mm_per_s": -10.3}, "structure": {"cell": {"a": 4.58, "c": 17.695}, "sites": [["Eu", "2a", 0, 0, 0], ["Eu", "2b", 0, 0, 0.25], ["Al", "4f", "1/3", "2/3", 0.1595], ["Sn", "4f", "1/3", "2/3", 0.6165]], "relaxed_in": "r²SCAN", "starting_structure": "a guess, made by putting other elements into another crystal's structure, and relaxing or resizing it with learned potentials"}, "ground_state": {"method": "r²SCAN", "program": "dft", "energy_above_hull_meV_per_atom": 0, "magnetic_order": "ferromagnetic", "kind_of_order_is_decided_in_this_method": false}, "notes_on_the_results": {"notes": ["No hyperfine field is given, since in our tests at Eu and Gd its contact part was 3 to 8 times the whole measured field.", "The remaining notes are on the crystal's structure and ground state.", "Learned potentials relaxed some other structures of this formula and put them higher, and DFT didn't calculate them, so one may still be lower.", "The magnetic order is undecided, since the lowest states are too close to rank with confidence.", "Spin–orbit coupling takes the ground state's density of states at the Fermi level from 0.20 to 0.33 per eV per atom."]}, "run_times": {"this_property": ["r²SCAN single point with electric field gradients, 2 runs (12 atoms, spin-polarised): 17 s (363 k-points) and 29 s (784 k-points) on 16 vCPUs (AMD EPYC)."]}}